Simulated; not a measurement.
{"material": "amorphous Lu₀.₆Ta₀.₄O₁.₉ on monolayer WSe₂", "family": "amorphous insulators on monolayer channels", "design": {"channel": "WSe2", "host": "Lu", "guest": "Ta", "share": 0.4, "nitrogen": 0}, "what": "one cell of amorphous Lu₀.₆Ta₀.₄O₁.₉", "formula": "Lu20Ta14O65", "method": "Quenched from the melt with the learned potential PET-MAD, which also gave the vibrations, and relaxed with its cell in r²SCAN (our DFT code). The gap with vibrations is from one snapshot, so its difference from the gap at rest is noisy. A gap is at Γ. It passes over one filled level for every 20 anions, and up to as many empty ones that are spread over fewer than ten atoms. The optical permittivity is from r²SCAN in VASP.", "check_against_measurements": {"summary": "This method failed its check, against 20 barriers for holes by photoemission on MoS₂ and WS₂ of one or more layers. A change of insulator was 1.31 eV off (root mean square), where 0.5 was allowed and predicting no change gives 1.28. The values were 1.0 eV off, and the worst, one each of TiO₂ and ZnO, 2.5 eV. Three changes of channel on silica were 0.95 eV off, against 0.57. Six conduction edges by internal photoemission were from 0.4 eV too low to 1.4 eV too high. These figures are from before hydrogen was tethered to the anions in the melt. The channel's gap, which the barrier for electrons subtracts, is unchecked, as are the density, the permittivity and the bonds.", "properties": {}}, "caveats": ["By our own rule, a cell is partly crystallised if its cations' strongest Bragg peak is over half a perfect crystal's. Glassy ones have 0.15 to 0.4 of it, and some lie between.", "The hybrid's gaps of these glasses can miss those of real films by about 2 eV either way. Silica's is 9.9 eV against a measured 8.9 (Afanas'ev and Stesmans, 2000)."], "quench_ps": 13.8, "partly_crystallised": false, "density_g_cm3": 8.513, "optical_permittivity_zz": 3.903, "gap_ev": {"r2scan": 3.92, "hse06": 5.08, "dielectric_dependent_pbe0": 5.907, "dielectric_dependent_pbe0_with_vibrations": 5.93}, "cations": {"Lu": {"anions_around": 6.5, "median_bond_angstrom": 2.251}, "Ta": {"anions_around": 5.643, "median_bond_angstrom": 1.942}}, "largest_force_left_ev_angstrom": 0.031, "structure_from_learned_potential": {"lattice_angstrom": [[11.152, 0.0, 0.0], [0.0, 11.152, 0.0], [0.0, 0.0, 11.152]], "sites_fractional": [["O", 0.9331, 0.8992, 0.4817], ["Ta", 0.188, 0.8029, 0.79], ["O", 0.1471, 0.7308, 0.1443], ["O", 0.296, 0.7099, 0.7066], ["Lu", 0.779, 0.1423, 0.6056], ["Ta", 0.024, 0.5517, 0.7012], ["O", 0.7191, 0.3324, 0.5956], ["Ta", 0.0807, 0.1125, 0.7578], ["O", 0.5047, 0.6547, 0.3348], ["O", 0.1392, 0.0281, 0.214], ["Lu", 0.5503, 0.4579, 0.0004], ["O", 0.9035, 0.4534, 0.6402], ["O", 0.3539, 0.1653, 0.2165], ["O", 0.0501, 0.7085, 0.8043], ["O", 0.0012, 0.6767, 0.583], ["Lu", 0.088, 0.5723, 0.2684], ["Lu", 0.3847, 0.8089, 0.3841], ["Lu", 0.0874, 0.3291, 0.4829], ["O", 0.8571, 0.9718, 0.2526], ["Lu", 0.3108, 0.3526, 0.247], ["O", 0.7175, 0.9497, 0.5951], ["O", 0.2461, 0.5306, 0.1414], ["O", 0.9884, 0.2094, 0.1601], ["Lu", 0.9079, 0.8518, 0.6727], ["O", 0.3854, 0.796, 0.1695], ["O", 0.2377, 0.5879, 0.9213], ["O", 0.5037, 0.8363, 0.5418], ["O", 0.6941, 0.8001, 0.367], ["O", 0.2722, 0.1702, 0.7796], ["Ta", 0.5619, 0.9177, 0.6895], ["O", 0.194, 0.9049, 0.3906], ["O", 0.0077, 0.5085, 0.0969], ["Lu", 0.5826, 0.4678, 0.2863], ["O", 0.6789, 0.5052, 0.4562], ["O", 0.6841, 0.3316, 0.9486], ["O", 0.3062, 0.0803, 0.5032], ["O", 0.4057, 0.9768, 0.3049], ["O", 0.5068, 0.1499, 0.9814], ["O", 0.4126, 0.4094, 0.8745], ["Ta", 0.086, 0.1145, 0.0589], ["Lu", 0.7674, 0.4001, 0.7791], ["Lu", 0.6165, 0.6801, 0.5057], ["Lu", 0.5728, 0.7311, 0.1498], ["O", 0.4392, 0.4026, 0.3967], ["O", 0.5553, 0.7702, 0.7764], ["O", 0.3442, 0.3256, 0.5948], ["Ta", 0.3646, 0.1612, 0.6353], ["O", 0.0114, 0.7319, 0.3417], ["Lu", 0.8209, 0.1672, 0.2326], ["Ta", 0.718, 0.6898, 0.8149], ["O", 0.6412, 0.0123, 0.8247], ["O", 0.7718, 0.2066, 0.7875], ["O", 0.4733, 0.3861, 0.1515], ["O", 0.7589, 0.107, 0.0498], ["O", 0.0435, 0.1899, 0.9013], ["O", 0.7323, 0.0921, 0.406], ["O", 0.4752, 0.554, 0.6092], ["Ta", 0.6685, 0.1577, 0.9198], ["Lu", 0.5334, 0.3735, 0.5618], ["O", 0.5327, 0.1851, 0.6271], ["O", 0.6897, 0.7183, 0.9842], ["O", 0.8449, 0.5715, 0.8565], ["Lu", 0.0238, 0.8667, 0.1963], ["O", 0.1077, 0.2073, 0.6251], ["O", 0.1865, 0.2261, 0.3597], ["O", 0.237, 0.6874, 0.4508], ["O", 0.6022, 0.9132, 0.1027], ["Lu", 0.3095, 0.5169, 0.5115], ["Ta", 0.7866, 0.9324, 0.4023], ["O", 0.4562, 0.634, 0.0127], ["O", 0.9889, 0.9808, 0.0358], ["O", 0.1174, 0.8648, 0.6315], ["O", 0.2005, 0.3193, 0.0472], ["O", 0.2787, 0.8129, 0.9402], ["Ta", 0.1008, 0.7892, 0.4762], ["O", 0.6212, 0.5362, 0.8103], ["Lu", 0.8373, 0.6, 0.0551], ["O", 0.8176, 0.8331, 0.8392], ["Ta", 0.2599, 0.0749, 0.3315], ["O", 0.8804, 0.7667, 0.1148], ["O", 0.9547, 0.4682, 0.3896], ["O", 0.7421, 0.3362, 0.3073], ["O", 0.1475, 0.9693, 0.8184], ["O", 0.9346, 0.0469, 0.6992], ["Ta", 0.2935, 0.6949, 0.0641], ["Lu", 0.4226, 0.5926, 0.7989], ["Ta", 0.8169, 0.3944, 0.4498], ["Lu", 0.7827, 0.9018, 0.021], ["O", 0.2541, 0.0828, 0.0213], ["Lu", 0.4295, 0.0058, 0.113], ["O", 0.7564, 0.7069, 0.6465], ["O", 0.1484, 0.4832, 0.6172], ["O", 0.9027, 0.2469, 0.4769], ["O", 0.6748, 0.5516, 0.141], ["O", 0.0575, 0.4532, 0.8498], ["Lu", 0.3429, 0.2388, 0.9392], ["O", 0.4201, 0.9956, 0.7093], ["Ta", 0.14, 0.4681, 0.9968], ["O", 0.1963, 0.4561, 0.3699]]}, "structure_after_r2scan": {"lattice_angstrom": [[10.967, -0.116, 0.024], [-0.116, 11.349, -0.05], [0.024, -0.05, 11.086]], "sites_fractional": [["O", 0.9313, 0.8962, 0.4763], ["Ta", 0.1888, 0.8043, 0.7869], ["O", 0.1524, 0.7332, 0.1514], ["O", 0.2899, 0.7052, 0.7002], ["Lu", 0.7797, 0.1401, 0.6137], ["Ta", 0.0173, 0.5567, 0.7068], ["O", 0.7094, 0.3257, 0.5953], ["Ta", 0.0828, 0.1048, 0.7642], ["O", 0.503, 0.6454, 0.3354], ["O", 0.142, 0.0269, 0.2162], ["Lu", 0.5482, 0.4652, 0.0], ["O", 0.8939, 0.4628, 0.6377], ["O", 0.3639, 0.1623, 0.2164], ["O", 0.0497, 0.7116, 0.8094], ["O", 0.9997, 0.68, 0.5867], ["Lu", 0.0929, 0.5715, 0.2742], ["Lu", 0.3826, 0.8061, 0.375], ["Lu", 0.1031, 0.3202, 0.4937], ["O", 0.8519, 0.9694, 0.2463], ["Lu", 0.313, 0.3458, 0.2485], ["O", 0.7111, 0.9493, 0.5817], ["O", 0.2504, 0.5326, 0.1389], ["O", 0.988, 0.2039, 0.1665], ["Lu", 0.9044, 0.8542, 0.6705], ["O", 0.393, 0.7925, 0.1704], ["O", 0.2349, 0.5923, 0.9213], ["O", 0.4972, 0.8276, 0.5376], ["O", 0.6852, 0.8031, 0.357], ["O", 0.2667, 0.1738, 0.796], ["Ta", 0.5515, 0.9157, 0.6811], ["O", 0.195, 0.9046, 0.3936], ["O", 0.0118, 0.5082, 0.0979], ["Lu", 0.5928, 0.4594, 0.2857], ["O", 0.6871, 0.5045, 0.4582], ["O", 0.6641, 0.3293, 0.935], ["O", 0.3325, 0.0871, 0.4958], ["O", 0.4114, 0.973, 0.3009], ["O", 0.5114, 0.1356, 0.9798], ["O", 0.3974, 0.4165, 0.8829], ["Ta", 0.0876, 0.1122, 0.0634], ["Lu", 0.7594, 0.404, 0.774], ["Lu", 0.6141, 0.6749, 0.5008], ["Lu", 0.5817, 0.7308, 0.1559], ["O", 0.4429, 0.3999, 0.3949], ["O", 0.5492, 0.7777, 0.7808], ["O", 0.3205, 0.3312, 0.5842], ["Ta", 0.3433, 0.1735, 0.6407], ["O", 0.0047, 0.7282, 0.3418], ["Lu", 0.8145, 0.1613, 0.2272], ["Ta", 0.7114, 0.6957, 0.8145], ["O", 0.6442, 0.0319, 0.7921], ["O", 0.7924, 0.2197, 0.7903], ["O", 0.4779, 0.379, 0.1476], ["O", 0.7625, 0.1068, 0.0383], ["O", 0.0395, 0.1834, 0.9057], ["O", 0.7394, 0.0947, 0.4049], ["O", 0.4746, 0.5551, 0.6094], ["Ta", 0.6719, 0.1594, 0.909], ["Lu", 0.5242, 0.377, 0.5652], ["O", 0.5061, 0.2157, 0.6692], ["O", 0.6937, 0.7193, 0.9857], ["O", 0.8449, 0.5786, 0.8465], ["Lu", 0.0272, 0.8663, 0.2019], ["O", 0.1354, 0.1765, 0.6178], ["O", 0.1903, 0.2208, 0.3598], ["O", 0.2282, 0.6835, 0.4372], ["O", 0.6073, 0.911, 0.1029], ["Lu", 0.3058, 0.5249, 0.5096], ["Ta", 0.7814, 0.9331, 0.401], ["O", 0.4592, 0.6366, 0.0123], ["O", 0.9911, 0.9773, 0.0382], ["O", 0.117, 0.8666, 0.6326], ["O", 0.2001, 0.3165, 0.0539], ["O", 0.2844, 0.8128, 0.9376], ["Ta", 0.0962, 0.7879, 0.4751], ["O", 0.6145, 0.543, 0.8121], ["Lu", 0.8459, 0.6025, 0.0481], ["O", 0.813, 0.8401, 0.8377], ["Ta", 0.2688, 0.0737, 0.3329], ["O", 0.8882, 0.7656, 0.1114], ["O", 0.9606, 0.4653, 0.3922], ["O", 0.748, 0.3293, 0.3117], ["O", 0.1426, 0.967, 0.8262], ["O", 0.9336, 0.0454, 0.6971], ["Ta", 0.2948, 0.6954, 0.0624], ["Lu", 0.415, 0.5958, 0.8019], ["Ta", 0.8234, 0.391, 0.4563], ["Lu", 0.7914, 0.9029, 0.0255], ["O", 0.2558, 0.0837, 0.0226], ["Lu", 0.4324, 0.9987, 0.1084], ["O", 0.7504, 0.7148, 0.6448], ["O", 0.1421, 0.4878, 0.6197], ["O", 0.9119, 0.2521, 0.5013], ["O", 0.681, 0.5504, 0.139], ["O", 0.0547, 0.4553, 0.8517], ["Lu", 0.3532, 0.2397, 0.952], ["O", 0.4113, 0.9944, 0.7002], ["Ta", 0.1452, 0.4639, 0.9979], ["O", 0.1993, 0.45, 0.3694]]}, "run_times": ["r²SCAN and HSE06 on the channel in our DFT code, 2 runs (3 to 12 atoms): 24 to 45 s each on 16 vCPUs (AMD EPYC, Intel Xeon).", "melt, quench and vibrations of the glass with PET-MAD, 6 runs (99 atoms): 1,550 to 3,095 s each on 4 vCPUs (AMD EPYC).", "r²SCAN relaxation of the glass in our DFT code, 6 runs (99 atoms): 196 to 558 s each on 16 vCPUs (AMD EPYC, Intel Xeon).", "levels of the glass in our DFT code, once with HSE06 and twice with dielectric-dependent PBE0, 6 runs (99 atoms): 344 to 641 s each on 16 vCPUs (AMD EPYC).", "melt and quench of the film with PET-MAD, 16 runs (128 atoms): 2,063 to 2,522 s each on 4 vCPUs (AMD EPYC).", "relaxation of the sheet on the film with PET-MAD and D3, 16 runs (164 atoms): 469 to 928 s each on 4 vCPUs (AMD EPYC).", "r²SCAN+rVV10 relaxation of the stack in our DFT code, 16 runs (164 atoms): 103 to 261 s each on 16 vCPUs (AMD EPYC)."]}